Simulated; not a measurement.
{"formula": "TlBiGeS4", "space_group": "P2_1/c", "property": "relaxed structure and formation energy", "method": {"name": "r²SCAN+rVV10", "program": "dft"}, "notes": ["A learned potential took the relaxation's first steps, and DFT finished it. No distortion of lower symmetry was looked for, except any that an order of spins or orbitals brings, so the crystal may be unstable against one.", "The values with spin–orbit coupling rest on a further run, with no atom moved. All the others leave it out. In our tests on four compounds of Pb, formation energies lay 0.12 eV per atom below measured enthalpies on average without the coupling, and 0.03 below with it.", "The hull is built from a list of measured and predicted phases of these elements, in the same method. Most of those were relaxed by a learned potential and then loosely by DFT, which in a few left the potential's cell as it was.", "Without spin–orbit coupling, which lowers free atoms of Tl, Pb, Bi and Po, the cohesive energy is too high.", "A label such as S1 counts that element's sites, in the structure's order.", "Our list of phases has no other structure of this formula, so none was compared.", "Without spin–orbit coupling, the gap in r²SCAN+rVV10 of a compound of Pb, Bi or Po can be far wider than the real one, as it is in PbTe and Bi₂Te₃.", "With spin–orbit coupling a gap in r²SCAN+rVV10 is usually too narrow, so it needn't be nearer the real one than the gap without."], "caution": "Some of these results are doubtful; see the notes after them.", "values": {"formation_energy_eV_per_atom": -0.48, "energy_above_hull_meV_per_atom": 0, "cohesive_energy_eV_per_atom": 3.52, "band_gap_eV": 1.8, "gap_is_direct": false, "least_direct_gap_eV": 1.91, "density_g_per_cm3": 5.72, "volume_Å3_per_atom": 25.47, "magnetic_order": "none", "formation_energy_with_spin_orbit_eV_per_atom": -0.409, "band_gap_with_spin_orbit_eV": 1.47, "least_direct_gap_with_spin_orbit_eV": 1.58, "dimensions_of_bonding": 3, "is_polar": false, "nearest_neighbours_Å": {"Ge–S": 2.2, "Bi–S": 2.76, "Tl–S": 3.19}, "neighbours": {"Tl": "8 S at 3.19 to 3.60 Å [1 more S at 4.29 Å]", "Bi": "7 S at 2.76 to 3.13 Å", "Ge": "4 S (2 at 2.20, 1 at 2.21 and 1 at 2.24 Å) [GeS₄ tetrahedron, angles 103 to 116°]", "S1": "1 Ge at 2.20 Å, 1 Bi at 2.76 Å (Ge–S–Bi 88°) and 3 Tl (1 at 3.22, 1 at 3.42 and 1 at 3.60 Å)", "S2": "1 Ge at 2.24 Å, 2 Bi at 2.84 and 2.94 Å and 1 Tl at 3.19 Å", "S3": "1 Ge at 2.20 Å, 2 Bi at 2.96 and 3.09 Å and 2 Tl at 3.25 and 3.26 Å", "S4": "1 Ge at 2.21 Å, 2 Bi at 2.76 and 3.13 Å and 2 Tl at 3.29 and 3.40 Å"}, "shortest_distances_of_other_pairs_Å": {"Bi–Ge": 3.45, "Tl–Ge": 3.72}, "lowest_mixture_of_other_formulas": [{"formula": "Tl2Ge2S5", "space_group": "C2/c", "share_of_atoms": 0.643, "formation_energy_eV_per_atom": -0.485, "structure_is_from": "the Materials Project"}, {"formula": "Bi2S3", "space_group": "Pnma", "share_of_atoms": 0.357, "formation_energy_eV_per_atom": -0.454, "structure_is_from": "the Materials Project"}], "energy_above_that_mixture_meV_per_atom": -6}, "structure": {"cell": {"a": 6.574, "b": 6.707, "c": 16.991, "beta": 107.83}, "sites": [["Tl", "4e", 0.2374, 0.2454, 0.4652], ["Bi", "4e", 0.2593, 0.2107, 0.2173], ["Ge", "4e", 0.2916, 0.7314, 0.8451], ["S", "4e", 0.0825, 0.7407, 0.9244], ["S", "4e", 0.0867, 0.6782, 0.7151], ["S", "4e", 0.4739, 0.513, 0.1307], ["S", "4e", 0.4958, 0.5007, 0.3605]], "relaxed_in": "r²SCAN+rVV10", "before_relaxation": {"source": "a guess, made by putting other elements into another crystal's structure, and relaxing or resizing it with learned potentials", "space_group": "P2_1/c", "cell": {"a": 6.667, "b": 6.837, "c": 17.321, "beta": 107.37}, "sites": [["Tl", "4e", 0.2373, 0.2431, 0.4664], ["Bi", "4e", 0.2602, 0.2038, 0.2176], ["Ge", "4e", 0.2877, 0.7245, 0.8435], ["S", "4e", 0.0761, 0.7439, 0.9199], ["S", "4e", 0.0893, 0.6643, 0.7163], ["S", "4e", 0.4851, 0.5175, 0.1303], ["S", "4e", 0.4881, 0.5118, 0.3571]]}}, "notes_on_the_results": {"notes": ["Through its 8 S, Tl shares faces with 2 Bi, edges with 4 Tl, 1 Bi and 3 Ge, and corners with 2 Tl, 5 Bi and 2 Ge. Through its 7 S, Bi shares faces with 2 Tl, edges with 1 Tl, 2 Bi and 3 Ge, and corners with 5 Tl, 2 Bi and 1 Ge. Through its 4 S, Ge shares edges with 3 Tl and 3 Bi, and corners with 2 Tl and 1 Bi.", "The formation energy is relative to hcp Tl, rhombohedral Bi, diamond Ge and orthorhombic S₈.", "No moments survive from a start with parallel spins.", "The band gap is indirect, from a point near k = (0, 0.33, 0) to the zone-boundary point k = (0.5, 0, 0). The least direct gap lies at the zone-boundary point k = (0.5, 0, 0). Here k is in the reciprocal axes of the conventional cell.", "Its band edges weren't searched for again with spin–orbit coupling, so its gap with that may be too wide."], "on_the_method": {"known_error": "On compounds with a large volume per atom in our tests, it missed measured formation enthalpies by 0.06 eV per atom and volumes by 1.7% on average. Its competing phases and elements may have used any of our builds. Put on one zero, their energies agreed within 0.13 meV per atom in nine of ten, but about one magnetic run in fifty ended in another state."}}, "run_times": {"relaxation_and_ground_state": ["The learned potential PET-MAD, first guess at the structure, which DFT may not use (28 atoms): 14 s on 4 vCPUs (AMD EPYC).", "r²SCAN+rVV10 single point (28 atoms, 18 k-points, spin-polarised): 24 s on 16 vCPUs (Intel Xeon).", "r²SCAN+rVV10 single point (28 atoms, 12 k-points): 24 s on 4 vCPUs (Intel Xeon).", "r²SCAN+rVV10 relaxation, 2 runs (28 atoms): 27 s (60 k-points, 2 steps) and 58 s (18 k-points, 9 steps) on 16 vCPUs (Intel Xeon).", "r²SCAN+rVV10 single point with band energies, 2 runs (28 atoms, 18 k-points): 19 s (bands at 13 k-points) and 31 s (bands at 58 k-points) on 16 vCPUs (Intel Xeon).", "r²SCAN+rVV10+SOC single point with band energies (28 atoms, 12 k-points, bands at 13 k-points): 36 s on 16 vCPUs (Intel Xeon).", "Together these used 55 vCPU-minutes."]}}